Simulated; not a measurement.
{"formula": "Ag3PdF8", "space_group": "R-3m", "property": "optical response and colour of a metal", "method": {"name": "r²SCAN", "program": "dft", "known_error": "In our tests on 21 metals, its reflectance near 633 nm missed the measured one by 4 percentage points in the median, but by 19 to 28 in copper, TiN and AuAl₂, and in an earlier test by 38 in VN."}, "notes": ["The spectrum is that of independent particles, without local fields or spin–orbit coupling. The free electrons' damping isn't calculated, but taken as 0.1 eV. The transitions between bands are smeared by 0.1 eV, and their lifetimes, which would smooth peaks and dips, are left out.", "A reflectance is a flat surface's at normal incidence, and the colour is that of its mirror reflection in daylight. They and ε are means over polarisations. The film is free-standing and has that mean ε, and the sunlight is AM1.5G. The sphere is far smaller than the wavelength, and a value for a range is a mean over photon energy. The dip is the lowest clear local minimum from 390 to 750 nm, and its place is only rough.", "r²SCAN puts the filled d bands of Ag too high, so any transitions from them begin too low, in a true metal by some tenths of an eV. These are the figures of the magnetic order that is given, and can change much with that order. The plasma energy and colour can be far off if the moments are false.", "The lowest plasmon is taken as the first energy at which ε₁ rises through zero with an ε₂ under 2, or under 5 if that zero is sharp. The strongest peak of energy loss can lie far higher.", "The remaining notes are on the crystal's structure and ground state.", "Without a U, r²SCAN can turn an insulating oxide or halide with moments into a metal.", "r²SCAN can give a metal moments that are too large, or that the real one lacks, and can choose the wrong order."], "caution": "The crystal's structure or ground state is in some doubt; see the notes after the results.", "structure": {"cell": {"a": 7.495, "c": 10.135}, "sites": [["Ag", "9d", 0.5, 0, 0.5], ["Pd", "3b", 0, 0, 0.5], ["F", "6c", 0, 0, 0.1514], ["F", "18h", 0.1248, 0.8752, 0.6056]], "relaxed_in": "r²SCAN", "starting_structure": "a guess, made by putting other elements into another crystal's structure, and relaxing or resizing it with learned potentials"}, "values": {"unscreened_plasma_energy_of_free_electrons_eV": 1.28, "least_unscreened_plasma_energy_over_polarisations_eV": 1.13, "polarisation_of_plasmon_and_onset": "across c", "lowest_plasmon_eV": 0.68, "interband_onset_eV": null, "width_of_clear_window_above_plasmon_eV": 0.25, "reflectance_percent": {"450 nm": 14, "550 nm": 19, "633 nm": 17, "650 nm": 20}, "permittivity_at_633_nm": {"ε1": 1.9, "ε2": 3.1}, "dip_in_reflectance": {"wavelength_nm": 620, "reflectance_percent": 15}, "interband_ε2": {"0.5 eV": 1.7, "0.75 eV": 0.44, "1 eV": 2.2, "1.25 eV": 5.6, "1.5 eV": 5.5, "2 eV": 3.0, "3 eV": 1.7, "5 eV": 2.6}, "colour_CIELAB": {"L*": 50, "a*": -9, "b*": 9, "C*": 13}, "sunlight_absorbed_by_an_opaque_piece_percent": 80, "daylight_through_a_10_nm_film_percent": 71, "width_of_hyperbolic_range_eV": 0.08, "absorption_of_a_small_sphere_in_water_um2_per_um3": {"400 to 700 nm": 21, "700 to 1350 nm": 8.3}, "mean_interband_ε2_from_800_to_2500_nm": 3.0}, "ground_state": {"method": "r²SCAN", "program": "dft", "energy_above_hull_meV_per_atom": 0, "magnetic_order": "ferromagnetic", "kind_of_order_is_decided_in_this_method": false}, "notes_on_the_results": {"notes": ["The free electrons' plasma energy is 1.28 eV (1.3 across c and 1.1 along c). The plasmon is given for light polarised across c, where the crystal conducts best. With the transitions between bands, the lowest plasmon lies at 0.68 eV, where that polarisation's ε₁ rises through zero and ε₂, with the free electrons' part, is 1.3. By axis, the lowest plasmons are: 0.68 eV across c and 0.46 eV along c.", "Up to 8 eV, the mean ε₂ of the transitions between bands has local peaks of 5.8 at 1.4 eV, 0.75 at 3.6 eV, 2.9 at 5.6 eV and 4.0 at 6.4 eV. For light polarised across c, the ε₂ of the transitions between bands is already over 1 at 0.3 eV, the lowest energy that is looked at, so no onset is given. But it falls under 1 higher up. Counting only energies below 5 eV, it stays there longest from 3.12 eV, and that stretch ends at 4.41 eV. It stays under 1 from the plasmon up to 0.93 eV, which is a clear window of 0.25 eV.", "At 633 nm, depending on the polarisation, it reflects 13% across c and 23% along c, a contrast of 10 points.", "Between 0.5 and 5 eV, a small sphere of it in water absorbs with its most prominent peak at 2.44 eV, where its cross-section for each volume is 27 μm² per μm³ and ε is −1.1 + 3.2i for the polarisation that absorbs most. The sphere's plasmon needs ε₁ near −3.5 and a small ε₂.", "From 0.51 eV to 0.59 eV the crystal is hyperbolic: ε₁ is negative for one polarisation and positive for another, and in both larger in size than ε₂. The loss matters least at 0.52 eV, where ε is −4.5 + 3.3i across c and 1.8 + 1.3i along c. Its lower end is set by the positive ε₁, and just beyond it ε is 1.2 + 1.5i along c. Its upper end is set by the negative ε₁, and just beyond it ε is −2.0 + 2.0i across c.", "The remaining notes are on the crystal's structure and ground state.", "The magnetic order is undecided, since the lowest states are too close to rank with confidence.", "The ground state's Fermi level lies about 0.3 eV below a gap of about 0.6 eV, with 1 hole between them for every 12 atoms."]}, "run_times": {"this_property": ["r²SCAN single point with independent-particle optics (12 atoms, 640 k-points, 57 empty bands, spin-polarised): 11 min on 16 vCPUs (AMD EPYC)."]}}